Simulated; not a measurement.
{"formula": "TbZn3", "space_group": "Pnma", "property": "Bader charges", "method": {"name": "r²SCAN, with Bader's analysis of the density", "program": "our DFT code", "known_error": "In our tests on ten compounds of lanthanides with 4f in the core, our DFT code's charge on the lanthanide was 0.03 to 0.08 e higher than VASP's, and no other element's differed by more."}, "notes": ["Sites are numbered by element in the order of the structure's list, and are given only where an element's atoms differ by 0.05 e or more.", "A Bader charge is not an oxidation state: in a salt it's usually smaller, and in an alloy it also counts how the atoms share the space.", "Our own script averages the atoms' charges, and gives any maximum of the density on a bond between two like atoms of a non-metal or metalloid to those atoms.", "Electrons between the atoms, as in an electride, count as an atom's unless the density has a maximum there.", "The remaining notes are on the crystal's structure and ground state.", "Tb is calculated as trivalent, with its 4f electrons held in the core, so their moment and levels are left out. Its PAW file is pslibrary's, regenerated with an added f projector that was set by agreement with VASP."], "values": {"mean_charges_e": {"Tb": 1.48, "Zn": -0.49}, "charges_of_unlike_sites_e": {"Zn1": -0.52, "Zn2": -0.57, "Zn3": -0.39}, "mean_basin_volumes_Å3": {"Tb": 17.8, "Zn": 18.1}}, "structure": {"cell": {"a": 6.642, "b": 4.354, "c": 9.982}, "sites": [["Tb", "4c", 0.2192, 0.25, 0.1594], ["Zn", "4c", 0.0852, 0.25, 0.8531], ["Zn", "4c", 0.2777, 0.25, 0.4549], ["Zn", "4c", 0.4637, 0.25, 0.8942]], "relaxed_in": "r²SCAN", "starting_structure": "a calculated one from the Materials Project"}, "ground_state": {"method": "r²SCAN", "program": "our DFT code", "energy_above_hull_meV_per_atom": 0, "magnetic_order_without_4f_moments": "none"}, "run_times": {"this_property": ["Our DFT code, r²SCAN single point with Bader charges (16 atoms, 320 k-points): 22 s on 16 vCPUs (AMD EPYC)."]}}